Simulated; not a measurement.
{"formula": "Mg2NiH4", "space_group": "C2/c", "property": "lattice thermal conductivity", "of": {"temperature_K": 600}, "method": {"name": "the phonons' Boltzmann equation with three-phonon, four-phonon and isotope scattering, and wave-like tunnelling between branches, on forces from r²SCAN", "program": "The DFT code, phono3py 4.13 and FourPhonon 1.3, with our own scripts for the force constants", "known_error": "In our tests near 300 K, some in PBEsol, crystals that were too anharmonic for this method or had imaginary modes came out at 0.3 to 4 times the measured value."}, "notes": ["The crystal is taken as perfectly ordered, and any mixing of its elements on one kind of site, as in a solid solution, would usually lower the conductivity, and greatly if their masses differ widely.", "An element's sites are numbered in the order in which the structure lists them.", "Wavevectors q are in the reciprocal axes of the conventional cell.", "The remaining notes are on the crystal's structure and ground state.", "The gap in r²SCAN is typically 20 to 30% too narrow, by our tests."], "caution": "Some of these results are doubtful; see the notes after them.", "values": {"conductivity_W_per_m_K": null}, "structure": {"cell": {"a": 14.259, "b": 6.349, "c": 6.426, "beta": 113.52}, "sites": [["Mg", "4e", 0, 0.025, 0.25], ["Mg", "4e", 0, 0.5275, 0.25], ["Mg", "8f", 0.236, 0.0129, 0.9207], ["Ni", "8f", 0.1202, 0.2301, 0.0822], ["H", "8f", 0.0116, 0.2921, 0.0554], ["H", "8f", 0.1235, 0.0106, 0.5771], ["H", "8f", 0.1385, 0.3146, 0.8776], ["H", "8f", 0.2093, 0.3059, 0.3025]], "relaxed_in": "r²SCAN", "starting_structure": "a calculated one from the Materials Project"}, "ground_state": {"method": "r²SCAN", "program": "dft", "energy_above_hull_meV_per_atom": 0, "magnetic_order": "none"}, "notes_on_the_results": {"notes": ["The conductivity isn't settled, since in displacements as large as thermal motion's at 600 K the cubic forces are 34.3% of the harmonic ones, and we trust force constants of the lattice at rest only up to 30%. The fitted force constants give no imaginary phonon.", "Its phonons' widths are on average 25.1% of their frequencies, counting none as over 100%, where we trust this perturbation theory only up to 8%. Without four-phonon scattering, whose calculated rates are unsure once they are so high, the mean width would be 10.2%. The solution itself came to 1.69 W/(m K), as a mean over directions. That and the figures below may be far off, and count as no values. In our tests, crystals that were too anharmonic mostly came out at 0.4 to 0.9 times their measured conductivities, but CuI at 4 times. The force constants were fitted to the forces in 70 randomly displaced supercells, with Born charges found by perturbation theory with r²SCAN.", "By direction, the solution came to 1.47 W/(m K) along a, 1.73 along b and 1.81 along c, and its principal values are 1.47, 1.73 and 1.86. The lowest lies 4° from a.", "The heat capacity is 3.37 MJ/(m³ K). In displacements as large as classical thermal motion's, the cubic forces are 34% of the harmonic ones. The strongest bonds set that figure, which says little of a loosely held atom. Over all the modes, most of which carry little heat, the phonons' widths are on average 25.1% of their frequencies, and would be 10.2% without four-phonon scattering. Four-phonon collisions make 33% of the scattering of those that carry the heat.", "Half of the heat is carried by phonons below 70 cm⁻¹, and nine tenths below 189, in a spectrum that reaches 1814 and whose widest gap runs from 881 to 1709. Half is carried by free paths of over 7.2 nm, in modes that hold 0.53% of the heat capacity. Half is carried by phonons that are faster than 3.2 km/s, and half by those that live longer than 1.9 ps. These medians follow whichever modes still carry the heat, so more scattering can raise them.", "By frequency, 20% of the heat is carried below 50 cm⁻¹, and from there, in steps of 25 cm⁻¹, the shares are 38, 13, 6, 6, 4, 4, 3 and 2%, with 4% above 250. By branch, counted from the lowest at each wavevector, the first 6 carry 18, 33, 21, 3, 3 and 2%, and the other 78 together 20%.", "These are the 8 modes with the largest shares of the heat on this mesh of 150 wavevectors, each with its number of equivalent wavevectors, its frequency, speed and lifetime, and their joint share: branch 3 at q = (0, 1/5, 0), ×2, 70 cm⁻¹, 6.3 km/s, 3.6 ps, 6.2%; branch 3 at q = (1/3, 0, 0), ×2, 53 cm⁻¹, 5.8 km/s, 3.9 ps, 4.1%; branch 2 at q = (0, 0, 1/5), ×2, 45 cm⁻¹, 4.1 km/s, 6.0 ps, 4.1%; branch 3 at q = (0, 0, 1/5), ×2, 72 cm⁻¹, 5.9 km/s, 2.3 ps, 3.3%; branch 2 at q = (1/3, 1/5, 0), ×4, 52 cm⁻¹, 3.5 km/s, 3.6 ps, 3.1%; branch 2 at q = (0, 1/5, 1/5), ×4, 61 cm⁻¹, 3.7 km/s, 3.2 ps, 3.0%; branch 2 at q = (1/3, 1/5, −1/5), ×4, 61 cm⁻¹, 3.7 km/s, 3.1 ps, 2.9%; branch 2 at q = (0, 1/5, 0), ×2, 40 cm⁻¹, 3.6 km/s, 5.1 ps, 2.8%. The modes nearest Γ also stand for the longer waves that the mesh misses, so their shares, and those of the lowest frequencies, depend on the mesh. The four-phonon rates are sampled at random, so the lifetime and share of a mode that is scattered mostly that way can be far off.", "It would be 32% higher without four-phonon scattering, the same with one isotope of each element, and the same by relaxation times, which treat every collision as resisting the flow. Tunnelling between modes gives 43% of it, or 0.73 W/(m K), which is left out of the shares of the heat above. Our own correction for the longest sound waves, which phono3py's mesh samples poorly, gives 12% of the conductivity. In grains of 100 nm, whose walls scatter every phonon, it is 1.59 W/(m K), or 94% as much. That includes 0.73 W/(m K) of tunnelling, which was calculated again with the walls' scattering added to the modes' widths. Of the heat in those grains, tunnelling aside, half is carried below 71 cm⁻¹ and nine tenths below 196, and the lowest three branches carry 68%. With tunnelling, the conductivity within such a grain is 1.39 W/(m K) along a, 1.63 along b and 1.72 along c. Tunnelling isn't calculated again for the mean values without four-phonon scattering and with one isotope of each element, but is held at 0.73 W/(m K).", "By the fitted force constants, the lowest optical mode at Γ is 78 cm⁻¹, with 90% of its kinetic energy on Mg (70% on Mg2 and 18% on Mg3); and the lowest mode of the waves that double the cell, at the zone-boundary point q = (1, 0, 0), is 42 cm⁻¹, with 54% of its kinetic energy on Mg (34% on Mg3 and 20% on Mg2) and 40% on Ni. A mode can be low because its atoms are heavy, so these shares needn't show which atom is held most loosely.", "At 600 K its phonons are strongly damped. Heat then also shifts their frequencies, which is left out, and can change the value by a third or more. The widths and the four-phonon share may be too high, and the conductivity too low, since the crystal has stiff bonds, with phonons up to 1814 cm⁻¹, and where such bonds swing, as in a molecular ion, this method can overstate four-phonon scattering. Hydrogen's zero-point motion is large, and its effect on the force constants is left out. In our test, r²SCAN gave LiH 1.5 times its measured conductivity, and NaH 3 times a pressed pellet's.", "A separate calculation of its harmonic spectrum, by frozen waves, found no imaginary mode at its own wavevectors."]}, "run_times": {"this_property": ["Drawing of randomly displaced supercells: 3 s on 4 vCPUs (Intel Xeon).", "r²SCAN single point, 74 runs: from 8 s (84 atoms, 6 k-points) to 33 s (140 atoms, 12 k-points) on 16 vCPUs (AMD EPYC), summing to 21 min.", "r²SCAN DFPT permittivity and Born charges with their ground state (28 atoms, 60 k-points, further k-points of its own for the field's response): 45 s on 16 vCPUs (AMD EPYC).", "phono3py and FourPhonon, phonon Boltzmann transport with three-phonon scattering and randomly sampled four-phonon processes, after a fit of force constants to given forces (28 atoms, 150 three-phonon q-points): 6.6 min on 16 vCPUs (AMD EPYC).", "Together these used 7.6 vCPU-hours."]}}